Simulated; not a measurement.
{"formula": "GeSiO4", "space_group": "I-4", "property": "electric field gradients and quadrupole couplings", "method": {"name": "r²SCAN", "program": "dft", "known_error": "In our tests on 74 crystals, 83 quadrupole couplings of various elements lay typically 10% from the measured ones, and within 25% four times in five, though small ones can be far off."}, "notes": ["The gradients are for atoms at rest. Vzz is the tensor's principal value of largest size. A coupling is the size of eQVzz/h, for the isotope's tabulated quadrupole moment Q (Stone, IAEA, INDC(NDS)-0833, 2021).", "The remaining notes are on the crystal's structure and ground state.", "The gap in r²SCAN is typically 20 to 30% too narrow, by our tests."], "structure": {"cell": {"a": 4.965, "c": 7.439}, "sites": [["Ge", "2a", 0, 0, 0], ["Si", "2c", 0, 0.5, 0.25], ["O", "8g", 0.1288, 0.2606, 0.1294]], "relaxed_in": "r²SCAN", "starting_structure": "a calculated one from the Alexandria database"}, "values": {"sites": {"Ge": {"Vzz_1e21_V_per_m2": 0.24, "asymmetry": 0.0, "isotope": "73Ge", "quadrupole_coupling_size_MHz": 1.15, "highest_NQR_line_MHz": 0.192}, "Si": {"Vzz_1e21_V_per_m2": 0.155, "asymmetry": 0.0}, "O": {"Vzz_1e21_V_per_m2": 10.9, "asymmetry": 0.33, "Vzz_axis": "at 30° to its shortest bond (to Si)", "isotope": "17O", "quadrupole_coupling_size_MHz": 6.77, "highest_NQR_line_MHz": 1.99}}}, "ground_state": {"method": "r²SCAN", "program": "dft", "energy_above_hull_meV_per_atom": 50, "magnetic_order": "none"}, "notes_on_the_results": {"notes": ["By Löwdin's projections, O's p orbital along the axis of Vzz holds 1.54 electrons, and the two across it 1.81 each on average. These counts move charge from anions to cations, so they compare only between sites with like neighbours, and to about 0.03 electron. In our tests such counts followed large changes of a gradient, but not always those of about 10%."]}, "run_times": {"this_property": ["r²SCAN single point with electric field gradients (6 atoms, 432 k-points): 7 s on 4 vCPUs (AMD EPYC).", "r²SCAN single point (6 atoms, 432 k-points): 9 s on 4 vCPUs (AMD EPYC).", "Together these used 64 vCPU-seconds."]}}